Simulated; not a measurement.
{"material": "amorphous SiO₂/largely crystalline HfO₂ with an oxide layer of 75% P and 25% Al", "family": "dipole layers between amorphous silica and largely crystalline hafnia", "design": {"dopant": "P", "codopant": "Al", "share": 25}, "added_cations_1e14_per_cm2": {"Al": 1.81, "P": 5.44}, "method": "Learned potentials made this structure. NEP89 quenched the two films, and PET-MAD relaxed them, and then, with every mass set to 25 u, melted the middle of the stack at 5000 K, held it at 3200 K for 4.5 ps, cooled it to 1400 K in 9 ps and then to 100 K, and relaxed it. r²SCAN at 500 eV (PAW, Γ point, dipole correction) then relaxed it for up to 12 steps, towards 0.12 eV/Å. Atoms tagged 0 stayed where the potentials put them, and those tagged 2 moved as one body. The undoped stacks' and crystalline oxides' values were calculated beforehand in the DFT code, with the same PAW files. A threshold shift is the vacuum step of a blank, which is the same stack with a layer of HfO₂, less this stack's. In trials with P alone, no chain of bonds joined the silica to the hafnia in 3 of 16 cells. The shift of such a cell is that of two separate faces with the oxide between them, and not of a bonded gate stack.", "check_against_measurements": "This method missed its check: for six elements, differences between mean shifts were 0.32 V off, where 0.25 was allowed and predicting no change gives 0.44. That supports a large change's direction, and not its size. The other quantities are unchecked. Measured with Al alone, in other stacks: +40 mV for each 10¹⁴/cm² (Suarez-Segovia et al., IEEE Electron Device Letters), and +0.12 V for 0.56 nm of its oxide (Zheng et al., IEEE Transactions on Electron Devices, 2022). No measured shift was compared for P.", "limits": "There is no silicon channel, gate metal or fixed charge, and the layer was put at the interface by hand. The potentials have no explicit long-range electrostatics. PET-MAD's energies favour large dipoles more than r²SCAN's do, so it probably exaggerates differences between layers. The slab's free faces can set its gap. The melt's height is fixed by an assumed volume for each oxide, which the added thickness mostly repeats.", "note": "This is one small glass. Its step scatters from glass to glass by 0.6 to 1.2 V, depending on the layer, so only the mean of many is a prediction. A state's shares are as the DFT code divides it among the atoms, and another division would give other shares.", "zero_of_the_shifts": "The blank only adds HfO₂ to HfO₂, which should shift nothing, yet its vacuum step lies 0.26 ± 0.05 V from that of the stack with no layer, for an unknown cause. So the zero of these shifts is unsure by about that much, and those from the blank were mostly more negative than the measured ones.", "threshold_shift_of_all_cells_V": {"mean": -0.291, "standard_error": 0.093, "cells": 126, "mean_from_the_stack_with_no_layer": -0.027}, "r2SCAN": {"vacuum_step_hafnia_less_silica_eV": -2.54, "slab_gap_eV": 3.684, "highest_filled_state_shares": {"O": 0.94, "Si": 0.0, "Hf": 0.01, "Al": 0.0, "P": 0.04}, "lowest_empty_state_shares": {"O": 0.39, "Si": 0.0, "Hf": 0.6, "Al": 0.0, "P": 0.0}, "threshold_shift_V": 1.171, "largest_force_left_eV_per_angstrom": 0.101, "dopants": {"Al": {"effective_coordination_number": 3.77, "oxygen_bond_angstrom": 1.75, "share_of_its_oxygens_on_Si": 0.38, "share_of_its_oxygens_on_Hf": 0.12}, "P": {"effective_coordination_number": 3.92, "oxygen_bond_angstrom": 1.538, "share_of_its_oxygens_on_Si": 0.04, "share_of_its_oxygens_on_Hf": 0.75}}, "Si_O_Si_bridges": 45, "oxygens_on_one_Si": 6, "O_O_bonds": 0}, "structure_from_the_learned_potentials": {"cell_angstrom": [10.5, 10.5, 30.0], "elements": "O O Si O O O O Si Si O O Si O O O Si O O Si Si Si O O Si O O O Si O O Si Si O O O O O Si Si O O O Si Si O O Si O O Si O O O O O O O O O Si O Si Si O O O O Si Si O O Si Hf O O O Hf Hf O O O Hf O Hf O Hf Hf O O Hf Hf O O O O Hf O O O O Hf Hf O Hf Hf O O O O O O O O O Hf Hf Hf Hf O O O O O Hf O O Hf O O O O Hf O O O Hf Hf O O O Hf O O O O Al O O O O O O O O O P P O P O O O O O P P O Al O P", "tags": "10001011101011000110110111110011001110110101000100010101111001010000100011221212111121222222212221121212211211221112122212211111111212221122122111111111111111111111111111", "positions_angstrom": [[8.535, 7.413, 11.54], [0.514, 7.755, 8.094], [7.578, 5.099, 6.132], [5.448, 2.96, 7.486], [1.12, 0.899, 10.098], [6.96, 9.418, 5.915], [2.32, 8.061, 16.424], [8.243, 6.202, 10.475], [2.673, 0.453, 9.652], [1.35, 4.02, 5.548], [9.969, 1.292, 13.899], [0.034, 3.964, 6.532], [5.082, 0.788, 12.928], [2.553, 4.97, 11.698], [3.249, 5.728, 5.778], [6.077, 6.374, 8.386], [7.47, 6.648, 5.558], [9.585, 6.19, 9.532], [7.239, 0.75, 9.795], [3.808, 7.034, 6.542], [4.102, 4.53, 11.35], [6.716, 6.423, 9.873], [5.039, 7.69, 5.714], [8.005, 3.138, 11.299], [10.466, 9.174, 10.693], [6.039, 0.089, 10.642], [4.466, 3.263, 12.263], [4.244, 7.306, 12.42], [6.71, 7.757, 7.819], [0.316, 5.029, 7.724], [4.903, 10.232, 11.711], [10.026, 2.778, 13.348], [4.504, 6.445, 7.916], [2.979, 3.756, 7.619], [7.453, 2.383, 9.942], [2.411, 1.935, 15.249], [3.697, 7.038, 13.942], [4.164, 3.02, 8.443], [9.952, 8.158, 11.91], [8.535, 0.229, 10.742], [4.05, 3.232, 5.295], [1.832, 6.128, 9.643], [5.555, 2.891, 5.88], [10.089, 0.176, 10.153], [9.461, 0.794, 8.726], [3.743, 1.508, 8.852], [9.966, 0.881, 7.197], [3.461, 10.461, 10.976], [0.534, 10.145, 6.884], [2.902, 4.169, 6.028], [2.411, 9.718, 8.624], [4.911, 5.898, 11.847], [6.595, 4.036, 5.368], [5.588, 2.761, 14.599], [0.008, 2.388, 6.92], [7.009, 2.629, 12.46], [5.077, 8.699, 12.278], [3.106, 4.327, 14.739], [2.96, 7.582, 11.47], [0.559, 6.25, 8.735], [9.084, 4.483, 5.967], [5.541, 2.343, 13.066], [1.488, 8.949, 7.538], [4.369, 3.998, 9.796], [8.576, 0.774, 6.387], [6.12, 1.372, 5.705], [6.996, 5.216, 7.668], [7.029, 0.372, 6.641], [1.901, 6.395, 11.243], [2.605, 8.134, 6.652], [6.599, 0.377, 8.266], [6.583, 7.89, 6.195], [1.832, 1.702, 19.607], [3.816, 9.982, 16.183], [6.591, 5.476, 24.696], [1.672, 0.228, 22.89], [4.687, 3.998, 20.758], [2.783, 8.975, 23.172], [2.809, 5.404, 17.117], [9.449, 3.726, 22.692], [5.482, 2.155, 20.25], [2.446, 6.353, 15.3], [5.713, 7.508, 16.279], [9.257, 3.779, 20.496], [4.149, 1.978, 24.661], [9.788, 5.24, 15.568], [0.197, 0.225, 24.278], [4.202, 0.229, 22.696], [9.398, 1.978, 24.652], [2.786, 1.978, 23.181], [8.033, 5.475, 23.169], [9.396, 5.481, 24.648], [6.593, 8.971, 24.697], [2.951, 2.261, 21.059], [1.34, 1.976, 24.705], [5.448, 0.222, 24.282], [4.2, 3.725, 22.697], [5.723, 5.775, 20.727], [5.724, 5.074, 16.387], [6.919, 3.724, 22.89], [4.19, 7.104, 20.558], [5.446, 7.223, 24.275], [1.174, 7.246, 19.146], [5.447, 3.724, 24.282], [8.035, 1.975, 23.174], [4.174, 4.641, 18.952], [3.292, 0.279, 19.263], [1.67, 3.726, 22.891], [5.874, 10.477, 18.853], [3.1, 8.898, 20.988], [9.447, 7.225, 22.685], [6.919, 0.224, 22.887], [1.142, 3.261, 13.445], [10.381, 5.875, 17.462], [7.092, 1.798, 19.048], [0.194, 3.726, 24.28], [2.108, 9.011, 19.045], [2.783, 5.478, 23.175], [1.339, 5.478, 24.699], [9.451, 0.23, 22.69], [9.527, 2.763, 11.789], [4.197, 7.223, 22.691], [6.592, 1.972, 24.701], [4.752, 10.379, 20.548], [8.291, 9.002, 20.992], [8.106, 1.71, 20.905], [9.43, 0.108, 20.567], [6.714, 6.6, 18.307], [4.053, 3.149, 17.042], [8.689, 0.209, 18.596], [7.973, 3.545, 19.023], [0.194, 7.225, 24.272], [9.209, 7.178, 19.247], [1.666, 7.226, 22.88], [4.15, 8.974, 24.647], [8.033, 8.975, 23.167], [5.252, 9.153, 17.347], [7.939, 6.15, 16.105], [6.917, 7.225, 22.88], [1.341, 8.973, 24.697], [7.424, 7.124, 20.25], [9.398, 8.976, 24.642], [4.148, 5.478, 24.652], [0.015, 2.138, 20.295], [8.197, 5.457, 21.089], [10.264, 10.212, 14.468], [1.61, 10.162, 17.407], [2.067, 3.34, 18.473], [9.234, 3.92, 14.207], [7.224, 9.506, 16.849], [0.525, 6.891, 11.91], [0.801, 10.224, 19.992], [8.046, 4.734, 11.135], [4.002, 8.15, 18.669], [0.6, 6.398, 14.734], [2.302, 9.596, 16.138], [3.227, 4.142, 17.858], [3.143, 5.445, 21.116], [8.245, 0.129, 17.032], [0.084, 5.107, 19.808], [1.497, 9.886, 14.898], [9.415, 10.351, 16.113], [7.531, 1.492, 16.984], [0.89, 3.926, 15.824], [1.875, 3.23, 14.838], [6.565, 6.306, 16.77], [5.727, 8.494, 20.674], [4.738, 3.816, 15.576], [9.893, 8.963, 13.302], [10.439, 6.342, 18.899]]}, "structure_after_r2SCAN": {"cell_angstrom": [10.5, 10.5, 30.0], "elements": "O O Si O O O O Si Si O O Si O O O Si O O Si Si Si O O Si O O O Si O O Si Si O O O O O Si Si O O O Si Si O O Si O O Si O O O O O O O O O Si O Si Si O O O O Si Si O O Si Hf O O O Hf Hf O O O Hf O Hf O Hf Hf O O Hf Hf O O O O Hf O O O O Hf Hf O Hf Hf O O O O O O O O O Hf Hf Hf Hf O O O O O Hf O O Hf O O O O Hf O O O Hf Hf O O O Hf O O O O Al O O O O O O O O O P P O P O O O O O P P O Al O P", "tags": "10001011101011000110110111110011001110110101000100010101111001010000100011221212111121222222212221121212211211221112122212211111111212221122122111111111111111111111111111", "positions_angstrom": [[8.534, 7.327, 11.541], [0.514, 7.755, 8.094], [7.578, 5.099, 6.132], [5.448, 2.96, 7.486], [1.117, 0.847, 10.118], [6.96, 9.418, 5.915], [2.28, 7.881, 16.552], [8.242, 6.144, 10.449], [2.681, 0.441, 9.652], [1.35, 4.02, 5.548], [10.18, 1.111, 13.702], [0.034, 3.964, 6.532], [5.144, 0.699, 12.886], [2.6, 4.885, 11.654], [3.249, 5.728, 5.778], [6.077, 6.374, 8.386], [7.47, 6.648, 5.558], [9.579, 6.185, 9.511], [7.242, 0.685, 9.777], [3.808, 7.034, 6.542], [4.162, 4.471, 11.34], [6.708, 6.382, 9.879], [5.039, 7.69, 5.714], [8.059, 3.058, 11.195], [10.46, 9.103, 10.648], [6.049, -0.017, 10.606], [4.569, 3.197, 12.23], [4.254, 7.234, 12.456], [6.71, 7.757, 7.819], [0.316, 5.029, 7.724], [4.916, 10.148, 11.68], [10.148, 2.593, 13.136], [4.504, 6.445, 7.916], [2.979, 3.756, 7.619], [7.454, 2.321, 9.868], [2.62, 1.703, 14.755], [3.723, 6.944, 13.997], [4.164, 3.02, 8.443], [9.974, 8.048, 11.84], [8.532, 0.153, 10.718], [4.05, 3.232, 5.295], [1.856, 6.105, 9.613], [5.555, 2.891, 5.88], [10.087, 0.124, 10.132], [9.461, 0.794, 8.726], [3.743, 1.508, 8.852], [9.966, 0.881, 7.197], [3.472, 10.414, 10.966], [0.534, 10.145, 6.884], [2.902, 4.169, 6.028], [2.411, 9.718, 8.624], [4.938, 5.837, 11.889], [6.595, 4.036, 5.368], [5.777, 2.622, 14.513], [0.008, 2.388, 6.92], [7.114, 2.5, 12.372], [5.066, 8.631, 12.298], [3.194, 4.177, 14.592], [2.957, 7.493, 11.527], [0.559, 6.25, 8.735], [9.084, 4.483, 5.967], [5.648, 2.232, 12.981], [1.488, 8.949, 7.538], [4.418, 3.991, 9.784], [8.576, 0.774, 6.387], [6.12, 1.372, 5.705], [6.996, 5.216, 7.668], [7.029, 0.372, 6.641], [1.926, 6.303, 11.214], [2.605, 8.134, 6.652], [6.599, 0.377, 8.266], [6.583, 7.89, 6.195], [1.993, 1.144, 19.379], [3.948, 9.62, 16.083], [6.785, 4.937, 24.516], [1.866, -0.311, 22.71], [4.879, 3.496, 20.584], [2.977, 8.436, 22.992], [2.889, 5.024, 17.094], [9.642, 3.187, 22.511], [5.67, 1.624, 20.154], [2.539, 6.117, 15.32], [5.88, 7.132, 16.11], [9.463, 3.26, 20.331], [4.342, 1.439, 24.48], [9.92, 4.907, 15.443], [0.39, -0.314, 24.097], [4.396, -0.31, 22.516], [9.591, 1.438, 24.471], [2.98, 1.439, 23.0], [8.226, 4.936, 22.988], [9.589, 4.942, 24.467], [6.786, 8.432, 24.516], [3.098, 1.677, 20.868], [1.533, 1.437, 24.524], [5.641, -0.317, 24.101], [4.393, 3.186, 22.516], [5.906, 5.255, 20.528], [5.789, 4.727, 16.367], [7.112, 3.184, 22.709], [4.372, 6.606, 20.366], [5.64, 6.684, 24.094], [1.374, 6.758, 19.067], [5.64, 3.185, 24.102], [8.228, 1.436, 22.994], [4.318, 3.992, 18.776], [3.512, -0.258, 19.097], [1.863, 3.187, 22.71], [6.096, 9.969, 18.74], [3.27, 8.367, 20.796], [9.64, 6.686, 22.505], [7.113, -0.315, 22.706], [1.236, 3.157, 13.191], [10.58, 5.451, 17.332], [7.264, 1.317, 18.943], [0.388, 3.187, 24.099], [2.304, 8.52, 18.777], [2.976, 4.938, 22.994], [1.532, 4.939, 24.518], [9.644, -0.31, 22.509], [9.599, 2.635, 11.604], [4.391, 6.684, 22.51], [6.785, 1.433, 24.52], [4.928, 9.858, 20.408], [8.479, 8.495, 20.825], [8.303, 1.204, 20.767], [9.637, -0.4, 20.389], [6.856, 6.262, 18.178], [4.01, 2.748, 16.75], [8.872, -0.226, 18.433], [8.155, 3.055, 18.886], [0.388, 6.686, 24.091], [9.399, 6.675, 19.135], [1.859, 6.687, 22.699], [4.343, 8.434, 24.466], [8.226, 8.435, 22.986], [5.451, 8.769, 17.186], [8.056, 5.721, 16.004], [7.11, 6.686, 22.699], [1.534, 8.433, 24.516], [7.611, 6.63, 20.123], [9.592, 8.437, 24.462], [4.341, 4.939, 24.472], [0.196, 1.592, 20.115], [8.388, 4.928, 20.92], [10.424, 10.048, 14.338], [1.785, 10.082, 17.34], [2.13, 2.856, 18.315], [9.333, 3.675, 14.044], [7.447, 9.07, 16.67], [0.524, 6.766, 11.842], [0.983, 9.672, 19.805], [8.092, 4.658, 11.089], [4.235, 7.69, 18.476], [0.736, 6.122, 14.68], [2.408, 9.408, 16.093], [3.273, 3.674, 17.703], [3.344, 4.926, 20.934], [8.4, -0.26, 16.882], [0.278, 4.596, 19.651], [1.634, 9.633, 14.833], [9.586, 10.117, 15.96], [7.61, 1.057, 16.877], [1.017, 3.549, 15.631], [2.006, 3.013, 14.55], [6.691, 5.93, 16.659], [5.902, 7.984, 20.553], [4.79, 3.581, 15.438], [9.97, 8.793, 13.256], [10.644, 5.863, 18.787]]}, "run_times": ["melt and quench of 2 cells with the learned potential PET-MAD, 64 runs (170 atoms): 2,314 to 6,516 s each on 4 vCPUs (AMD EPYC, Intel Xeon).", "r²SCAN relaxation, 128 runs (170 atoms): 113 to 1,440 s each on 16 vCPUs (AMD EPYC, Intel Xeon).", "HSE06 single point, 3 runs (170 atoms): 576 to 967 s each on 16 vCPUs (AMD EPYC, Intel Xeon)."]}